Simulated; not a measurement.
{"material": "amorphous Ga₂O₃", "defect": "interstitial F", "method": "These results are calculated by density functional theory, in the hybrid HSE06 unless a key names another functional. The film is modelled by 6 periodic cells, with no surface, which were chosen from 8 for a low energy and a wide gap. First the learned potential PET-MAD-S 1.6 quenched them from the melt at about 50 K/ps, with springs to keep hot anions from pairing. r²SCAN then aged each by keeping whichever of over 100 local disturbances lowered it, and r²SCAN+rVV10 relaxed it to zero stress. Plain r²SCAN then relaxed its atoms once more. Each site is a random hollow of a cell. The film only relaxes about the defect, and isn't melted or annealed with it, so an impurity that was there during growth may be bonded otherwise. The search can move the defect by a bond or more, and to another place at each charge. Our plane-wave PAW DFT code relaxed each charge at fixed volume and spin, first in r²SCAN (500 eV) from distorted starts and from the neighbouring charges' structures, and then in HSE06 (450 eV) from the best of those, at the k-point (¼, ¼, ¼), with Γ too for the band edges. Spin–orbit coupling and zero-point motion are left out. Charged cells have Kumagai and Oba's correction, and vertical levels that of Gake et al., both in our own code, with the film's dielectric constants from perturbation theory in r²SCAN, at Γ in one to three of its cells.", "known_error": "In our tests, mostly on vacancies, H and main-group guests in oxides and nitrides, a site's thermodynamic level in HSE06 moved by 0.05 eV in VASP at the same structures (root mean square), by 0.2 in a cell four times as large, and by 0.2 with 60% more starts, which moved a mean of six sites by 0.1. Most hardly moved, and a few by 1 eV or more. Those starts moved HSE06's vertical levels by 0.4 eV, and formation energies in both HSE06 and r²SCAN by 0.2, apart from two sites in Si₃N₄. Where we compared them, HSE06's gaps of such cells lay from about 1.5 eV under measured ones (SiO₂ and AlN) to about 1 over (Nb₂O₅), so whether a level near an edge is in a real film's gap isn't settled.", "check_against_measurements": "In HSE06, eleven vertical levels in amorphous oxides were 0.9 eV from measured absorption, photoemission and detrapping energies (root mean square), which misses our bar of 0.6, though an absorption also has the attraction that these leave out. The error in a change was 1.2 eV, against 2.1 for predicting none. HSE06's thermodynamic levels in two silicate glasses failed against redox potentials in melts: under 80% of pairs were in order, and changes were worse than predicting none. A melt compensates each charge and these cells don't, and the errors follow the defect's charge, by about 1 eV for each unit.", "definitions": "A level is the Fermi level at which two relaxed charges are equal in energy, whatever barrier lies between them. A vertical level keeps the atoms of its first charge, and has no attraction between electron and hole. Each method's edges are its own highest filled and lowest empty levels of the same cell with nothing added. They can be tail states, and they and the film's own traps can lie on the miscoordinated atoms that a fast quench leaves. U is the level at which a charge gains an electron less that at which it loses one. It is given only at sites where every carrier is on or beside the defect, so its mean needn't be the difference of the mean levels. A carrier counts as spread if under about half of it lies in a sphere of 15 atoms' volume. So small a cell can't hold a shallow, hydrogen-like state. A state with no unpaired electron is spin-restricted. Each method has its own state of each charge, which is the lowest that it found, except that one with a spread carrier has to be 0.7 eV lower to count, and one with a carrier trapped elsewhere 0.5 eV. Charges that weren't tried can be lower, as the film itself can trap further carriers. A bond is any contact within 0.45 Å of the covalent radii's sum that no third atom bridges at over 80°. Formation energies have the Fermi level at the method's own valence edge, and exchange atoms with F₂ molecules. They leave out what the glass itself gained, where undoing the defect shows a gain. An atom's spin or share is that in its Voronoi cell.", "charges_tried": ["0", "−1"], "site": "6 of 6", "place_angstrom": [5.64, 9.3, 8.32], "the_host_cells_atoms_by_number_of_bonds_in_r2scan": {"Ga": {"4": 22, "5": 18, "6": 2}, "O": {"2": 3, "3": 56, "4": 4}}, "structure_before_relaxing_made_from_the_r2scan_host": {"lattice_angstrom": [[10.767, -0.296, 0.068], [-0.297, 10.896, -0.041], [0.068, -0.041, 10.843]], "positions_angstrom": {"Ga1": [1.14, 9.29, 4.59], "Ga2": [8.13, 7.17, 9.25], "Ga3": [4.79, 4.86, 0.23], "Ga4": [2.76, 0.01, 2.78], "Ga5": [1.93, 0.48, 8.75], "Ga6": [10.46, 2.01, 8.88], "Ga7": [9.62, 10.47, 2.36], "Ga8": [2.63, 6.65, 9.75], "Ga9": [4.43, 1.13, 6.6], "Ga10": [5.37, 4.27, 3.19], "Ga11": [-0.05, 8.77, 7.74], "Ga12": [5.37, 4.88, 6.39], "Ga13": [1.69, 6.55, 6.71], "Ga14": [8.33, 4.07, 7.97], "Ga15": [5.57, 1.28, 2.25], "Ga16": [6.08, 7.31, 3.98], "Ga17": [6.95, 11.04, 4.67], "Ga18": [4.02, 10.32, 0.0], "Ga19": [9.45, 6.31, 5.85], "Ga20": [8.25, 4.19, 0.0], "Ga21": [6.28, 8.05, 6.69], "Ga22": [5.65, 3.15, 8.64], "Ga23": [2.65, 7.14, 3.75], "Ga24": [8.39, 2.48, 2.87], "Ga25": [3.41, 2.12, 11.18], "Ga26": [9.33, 2.96, 5.45], "Ga27": [10.01, 5.32, 2.82], "Ga28": [4.48, 9.49, 4.92], "Ga29": [5.53, 7.92, 10.11], "Ga30": [7.33, 6.42, 1.52], "Ga31": [8.85, 9.33, 5.57], "Ga32": [0.51, 1.8, 3.92], "Ga33": [7.67, 0.89, 7.79], "Ga34": [1.18, 8.7, 1.13], "Ga35": [2.63, 3.78, 7.97], "Ga36": [0.85, 4.3, 10.81], "Ga37": [6.8, 9.46, 1.71], "Ga38": [7.45, 1.35, 10.71], "Ga39": [3.2, 9.1, 7.88], "Ga40": [9.34, 10.01, 10.29], "Ga41": [2.76, 3.79, 5.13], "Ga42": [2.18, 4.18, 2.38], "O43": [0.66, 10.89, 3.37], "O44": [6.39, 8.95, 4.95], "O45": [4.17, 9.08, 9.45], "O46": [4.62, 4.16, 4.86], "O47": [1.85, 3.05, 0.83], "O48": [8.11, 0.2, 9.44], "O49": [8.92, 5.49, 1.32], "O50": [6.5, -0.11, 2.95], "O51": [2.04, 2.83, 3.69], "O52": [9.03, 2.27, 7.66], "O53": [2.38, 5.37, 3.85], "O54": [0.07, 2.28, 5.57], "O55": [6.5, 7.65, 8.47], "O56": [3.31, 2.58, 6.48], "O57": [-0.04, 7.01, 7.15], "O58": [5.67, 0.92, 0.41], "O59": [4.03, 4.42, 1.88], "O60": [1.33, 8.23, 2.96], "O61": [5.92, 6.48, 5.75], "O62": [3.74, 1.43, 2.11], "O63": [6.7, 3.9, 7.17], "O64": [8.67, 10.06, 3.92], "O65": [8.17, 10.5, 0.97], "O66": [7.73, 10.59, 6.42], "O67": [5.39, 0.42, 5.21], "O68": [0.04, 0.58, 9.38], "O69": [8.01, 1.86, 4.66], "O70": [8.22, 2.55, 1.02], "O71": [10.43, 9.47, 0.98], "O72": [10.1, 3.4, 10.07], "O73": [6.35, 2.79, 2.83], "O74": [1.39, 9.46, 8.58], "O75": [2.65, 9.86, 1.26], "O76": [4.5, 3.23, 10.19], "O77": [6.45, 5.7, 3.11], "O78": [9.35, 8.56, 9.07], "O79": [8.32, 7.74, 6.36], "O80": [4.35, 6.46, 10.46], "O81": [1.32, 7.36, -0.02], "O82": [1.92, 4.76, 6.51], "O83": [9.19, 4.58, 6.39], "O84": [7.26, 7.95, 2.61], "O85": [0.71, 5.12, 1.68], "O86": [3.22, 0.03, 7.41], "O87": [4.56, 8.86, 6.66], "O88": [2.82, 10.2, 4.4], "O89": [4.4, 4.49, 7.96], "O90": [2.01, 4.9, 9.48], "O91": [1.53, 2.37, 8.52], "O92": [10.02, 1.42, 2.63], "O93": [5.3, 9.14, 0.75], "O94": [4.32, 7.93, 3.7], "O95": [5.84, 1.42, 7.87], "O96": [7.25, 7.6, 0.01], "O97": [9.37, 3.82, 3.69], "O98": [3.19, 0.66, 10.14], "O99": [7.31, 2.98, 9.57], "O100": [10.65, 9.31, 6.05], "O101": [2.78, 7.21, 8.01], "O102": [6.56, 5.01, 0.49], "O103": [8.53, 5.39, 9.23], "O104": [2.04, 7.79, 5.41], "O105": [9.96, 6.56, 4.15], "F106": [5.64, 9.3, 8.32]}}, "gap_in_hse06_ev": 3.7, "gap_in_r2scan_ev": 2.48, "levels": [{"charges": "0/−1", "above_valence_edge_in_hse06_ev": 0.76, "below_conduction_edge_in_hse06_ev": 2.93, "above_valence_edge_in_r2scan_ev": 0.02, "notes_on_hse06": ["Here the spin changes on the atoms beside the F, and hardly on the F itself."]}], "vertical_levels": [{"from_charge": "0", "to_charge": "−1", "above_valence_edge_in_hse06_ev": 2.43, "below_conduction_edge_in_hse06_ev": 1.27}], "states_in_hse06": [{"charge": "0", "unpaired_electrons": 1, "carriers": "on or beside the defect", "lowest_of_the_charges_tried_at_fermi_levels": "below 0.76 eV", "formation_energy_in_hse06_ev": -0.54, "formation_energy_in_r2scan_ev": -0.95, "bonds_of_the_added_F": "Ga at 1.95, Ga at 1.98 Å", "atoms_with_most_spin": [{"atom": "O87", "spin": 0.87, "from_the_added_atom_angstrom": 2.5, "bonds": "Ga at 1.92, Ga at 1.96, Ga at 2.23 Å"}], "other_minima": [{"uncorrected_energy_over_this_in_hse06_ev": -0.24, "unpaired_electrons": 1, "carriers": "some trapped elsewhere in the film"}], "unpaired_electrons_tried_in_either_method": [1], "starts": {"HSE06": 2, "r²SCAN": 14}, "largest_force_ev_per_angstrom": 0.007, "relaxed_positions_of_atoms_that_moved_over_0.15_angstrom": {"Ga21": [6.44, 8.08, 6.8], "Ga33": [7.48, 0.59, 7.79], "Ga39": [3.07, 9.09, 7.96], "O55": [6.46, 7.33, 8.51], "O66": [8.0, 10.78, 6.28], "O87": [4.32, 8.71, 6.55], "F106": [6.2, 9.77, 7.74]}}, {"charge": "−1", "unpaired_electrons": 0, "lowest_of_the_charges_tried_at_fermi_levels": "above 0.76 eV", "formation_energy_in_hse06_ev": 0.23, "formation_energy_in_r2scan_ev": -0.93, "correction_included_in_hse06_ev": 0.07, "bonds_of_the_added_F": "Ga at 1.92, Ga at 1.99 Å", "unpaired_electrons_tried_in_either_method": [0], "starts": {"HSE06": 1, "r²SCAN": 9}, "largest_force_ev_per_angstrom": 0.028, "relaxed_positions_of_atoms_that_moved_over_0.15_angstrom": {"Ga21": [6.23, 8.12, 6.83], "Ga33": [7.51, 0.59, 7.8], "O48": [8.28, 0.4, 9.47], "O55": [6.4, 7.27, 8.5], "O66": [7.99, 10.82, 6.26], "O87": [4.41, 8.7, 6.6], "F106": [6.44, 9.74, 7.96]}}]}